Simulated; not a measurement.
{"formula": "CsIO4", "space_group": "Pnma", "property": "lattice thermal conductivity", "of": {"temperature_K": 300}, "method": {"name": "the phonons' Boltzmann equation with three-phonon, four-phonon and isotope scattering, and wave-like tunnelling between branches, on forces from r²SCAN", "program": "The DFT code, phono3py 4.13 and FourPhonon 1.3, with our own scripts for the force constants", "known_error": "In our tests near 300 K, some in PBEsol, crystals that were too anharmonic for this method or had imaginary modes came out at 0.3 to 4 times the measured value."}, "notes": ["An element's sites are numbered in the order in which the structure lists them.", "Wavevectors q are in the reciprocal axes of the conventional cell.", "The values leave out spin–orbit coupling.", "The remaining notes are on the crystal's structure and ground state.", "The gap in r²SCAN is typically 20 to 30% too narrow, by our tests."], "caution": "Some of these results are doubtful; see the notes after them.", "structure": {"cell": {"a": 5.821, "b": 6.063, "c": 14.426}, "sites": [["Cs", "4c", 0.0214, 0.25, 0.1298], ["I", "4c", 0.4592, 0.25, 0.8835], ["O", "4c", 0.1359, 0.25, 0.5162], ["O", "4c", 0.1646, 0.25, 0.9164], ["O", "8d", 0.0171, 0.0107, 0.6834]], "relaxed_in": "r²SCAN", "starting_structure": "a measured one from the Crystallography Open Database"}, "values": {"conductivity_W_per_m_K": null}, "ground_state": {"method": "r²SCAN", "program": "dft", "energy_above_hull_meV_per_atom": 108, "magnetic_order": "none"}, "notes_on_the_results": {"notes": ["The conductivity isn't settled, since at 300 K the calculated widths of its phonons are on average 50.8% of their frequencies, counting none as over 100%, and we trust this perturbation theory only up to 8%. Without four-phonon scattering, whose calculated rates are unsure once they are so high, the mean width would be 7.4%. The fitted force constants give no imaginary phonon.", "The solution itself came to 0.57 W/(m K), as a mean over directions. That and the figures below may be far off, and count as no values. In our tests, crystals that were too anharmonic mostly came out at 0.4 to 0.9 times their measured conductivities, but CuI at 4 times. The force constants were fitted to the forces in 58 randomly displaced supercells, with Born charges found by perturbation theory with r²SCAN.", "By direction, the solution came to 0.53 W/(m K) along a, 0.61 along b and 0.57 along c.", "The heat capacity is 1.56 MJ/(m³ K). In displacements as large as classical thermal motion's, the cubic forces are 19% of the harmonic ones. The strongest bonds set that figure, which says little of a loosely held atom. Over all the modes, most of which carry little heat, the phonons' widths are on average 50.8% of their frequencies, and would be 7.4% without four-phonon scattering. Four-phonon collisions make 70% of the scattering of those that carry the heat.", "Half of the heat is carried by phonons below 20 cm⁻¹, and nine tenths below 267, in a spectrum that reaches 884 and whose widest gap runs from 327 to 808. Half is carried by free paths of over 1.1 nm, in modes that hold 0.63% of the heat capacity. Half is carried by phonons that are faster than 1.2 km/s, and half by those that live longer than 0.80 ps. These medians follow whichever modes still carry the heat, so more scattering can raise them.", "By frequency, in steps of 50 cm⁻¹ from zero, the shares of the heat are 78, 9, 0, 0, 0, 6 and 7%. By branch, counted from the lowest at each wavevector, the first 6 carry 18, 30, 13, 4, 4 and 2%, and the other 66 together 29%.", "These are the 8 modes with the largest shares of the heat on this mesh of 243 wavevectors, each with its number of equivalent wavevectors, its frequency, speed and lifetime, and their joint share: branch 2 at q = (1/9, 0, 0), ×2, 9 cm⁻¹, 1.5 km/s, 14 ps, 7.5%; branch 3 at q = (0, 1/9, 0), ×2, 16 cm⁻¹, 2.5 km/s, 4.6 ps, 6.7%; branch 2 at q = (0, 1/9, 1/3), ×4, 15 cm⁻¹, 1.5 km/s, 4.0 ps, 4.5%; branch 2 at q = (0, 0, 1/3), ×2, 10 cm⁻¹, 1.3 km/s, 5.5 ps, 3.1%; branch 1 at q = (0, 1/9, 1/3), ×4, 13 cm⁻¹, 1.4 km/s, 3.4 ps, 3.1%; branch 2 at q = (1/9, 0, 1/3), ×4, 14 cm⁻¹, 1.4 km/s, 3.2 ps, 2.8%; branch 2 at q = (0, 1/9, 0), ×2, 9 cm⁻¹, 1.4 km/s, 5.9 ps, 2.7%; branch 1 at q = (1/9, 1/9, 1/3), ×8, 14 cm⁻¹, 1.2 km/s, 2.3 ps, 2.6%. The modes nearest Γ also stand for the longer waves that the mesh misses, so their shares, and those of the lowest frequencies, depend on the mesh. The four-phonon rates are sampled at random, so the lifetime and share of a mode that is scattered mostly that way can be far off.", "It would be 33% higher without four-phonon scattering, the same with one isotope of each element, and the same by relaxation times. Tunnelling between modes gives 92% of it, or 0.52 W/(m K), which is left out of the shares of the heat above. In grains of 100 nm, whose walls scatter every phonon, it is 0.57 W/(m K), or 100% as much. That includes 0.52 W/(m K) of tunnelling, which was calculated again with the walls' scattering added to the modes' widths. Of the heat in those grains, tunnelling aside, half is carried below 21 cm⁻¹ and nine tenths below 269, and the lowest three branches carry 59%. With tunnelling, the conductivity within such a grain is 0.53 W/(m K) along a, 0.61 along b and 0.57 along c. Tunnelling isn't calculated again for the mean values without four-phonon scattering and with one isotope of each element, but is held at 0.52 W/(m K).", "By the fitted force constants, the lowest optical mode at Γ is 19 cm⁻¹, moving the atoms mostly along b, with 41% of its kinetic energy on I, 36% on O (35% on O3) and 23% on Cs; and the lowest mode of the waves that double the cell, at q = (0, 0, 1/2), is 12 cm⁻¹, moving the atoms mostly along b, with 40% of its kinetic energy on I, 40% on Cs and 20% on O (11% on O3). Under 40 cm⁻¹ the fit can be off by tens of cm⁻¹, and can hide a weak instability. A mode can be low because its atoms are heavy, so these shares needn't show which atom is held most loosely.", "At 300 K its phonons are strongly damped. Heat then also shifts their frequencies, which is left out, and can change the value by a third or more.", "A separate calculation of its harmonic spectrum, by frozen waves, found no imaginary mode at its own wavevectors."]}, "run_times": {"this_property": ["Drawing of randomly displaced supercells: 1 s on 4 vCPUs (AMD EPYC).", "r²SCAN single point, 54 runs: from 7 s (72 atoms, 3 k-points) to 34 s (120 atoms, 6 k-points) on 16 vCPUs (AMD EPYC), summing to 13 min.", "r²SCAN single point, 8 runs (72 atoms, 2 k-points): 21 to 27 s each on 4 vCPUs (AMD EPYC), summing to 3.2 min.", "r²SCAN DFPT permittivity and Born charges with their ground state (24 atoms, 18 k-points, further k-points of its own for the field's response): 22 s on 16 vCPUs (AMD EPYC).", "phono3py and FourPhonon, phonon Boltzmann transport with three-phonon scattering and randomly sampled four-phonon processes, after a fit of force constants to given forces (24 atoms, 243 three-phonon q-points): 5.8 min on 16 vCPUs (AMD EPYC).", "Together these used 5.4 vCPU-hours."]}}